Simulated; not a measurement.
{"material": "amorphous Si₈₉C₆N₅ at 2.272 g/cm³", "nominal_atomic_percent": {"C": 6.0, "N": 5.0, "Si": 89.0}, "how_its_cells_were_made": "Learned potentials (NEPs) cooled 6 melts of about 100 atoms (starting temperature 2200 to 2600 K) at 4.8 to 21 K/ps, at the stated density. Of several coolings of each, the amorphous one of lowest energy was annealed by the learned potential PET-MAD. The amorphous ones were 1 from NEP89 and 5 from the NEP fitted to PBEsol. VASP, in r²SCAN+rVV10 without spin, then relaxed each glass's atoms at 0 K. Springs hindered gas molecules from forming while it was hot. The density is an input. So fast a quench leaves far more dangling bonds than a real film has, and the composition may really crystallise or unmix.", "cell": "Number 2 of 6. One cell's values scatter about the glass's.", "atoms_in_the_cell": {"C": 6, "N": 6, "Si": 90}, "structure": {"method": "A learned potential's quench, last relaxed in r²SCAN+rVV10 by our DFT code.", "cubic_cell_side_angstrom": 12.518, "positions_angstrom": {"C": [[2.18, 6.35, 0.11], [1.68, 6.3, 5.11], [5.75, 11.37, 3.29], [3.82, 8.25, 1.83], [8.56, 10.14, 3.04], [1.48, 4.71, 5.07]], "N": [[5.9, 4.92, 10.66], [5.93, 8.72, 3.91], [4.63, 8.02, 11.61], [2.43, 7.75, 9.94], [6.46, 9.27, 1.13], [6.02, 6.36, 0.81]], "Si": [[6.61, 8.57, 5.54], [6.77, 6.28, 9.93], [4.18, 8.73, 3.61], [9.71, 4.25, 11.41], [2.53, 4.29, 8.29], [0.4, 12.26, 0.33], [8.29, 7.03, 4.91], [2.86, 7.82, 11.64], [7.53, 2.77, 4.54], [9.28, 8.29, 3.1], [10.76, 1.24, 8.76], [5.34, 7.98, 0.72], [6.96, 3.44, 0.82], [12.08, 5.08, 2.88], [8.74, 10.24, 8.65], [0.07, 1.67, 7.25], [1.58, 9.33, 7.09], [10.9, 11.41, 9.1], [4.03, 11.13, 3.86], [2.48, 11.16, 10.24], [9.31, 1.33, 5.26], [9.25, 6.75, 1.14], [3.66, 11.48, 12.29], [12.29, 5.82, 9.99], [3.33, 2.65, 9.8], [0.77, 7.0, 3.48], [7.13, 5.69, 7.69], [6.84, 3.28, 7.8], [2.27, 0.54, 6.91], [11.4, 10.56, 5.0], [10.08, 8.44, 8.13], [4.7, 5.09, 4.5], [5.66, 0.39, 2.34], [9.32, 0.87, 1.29], [11.78, 9.99, 7.33], [2.57, 6.82, 1.93], [1.47, 3.81, 3.32], [5.45, 4.99, 12.36], [2.28, 2.76, 11.95], [3.01, 3.98, 5.92], [5.63, 3.32, 9.91], [3.45, 0.39, 8.99], [0.17, 3.91, 8.19], [11.54, 2.1, 5.18], [8.79, 6.49, 11.24], [7.44, 1.87, 2.43], [7.24, 10.43, 0.01], [0.96, 7.04, 6.73], [3.55, 7.0, 5.15], [7.34, 5.57, 1.74], [6.68, 9.89, 2.82], [7.74, 10.58, 6.44], [2.35, 11.08, 5.64], [0.74, 11.68, 3.97], [11.15, 5.2, 0.74], [2.51, 0.79, 0.74], [8.48, 2.26, 11.96], [8.68, 1.58, 7.56], [9.13, 11.22, 4.62], [10.64, 7.51, 10.18], [5.82, 12.36, 0.07], [9.22, 10.91, 1.36], [5.87, 1.93, 6.04], [11.31, 9.6, 1.32], [11.42, 3.18, 10.17], [7.06, 5.13, 4.12], [5.22, 7.26, 6.96], [11.55, 8.66, 3.54], [1.78, 6.45, 8.94], [9.3, 6.54, 6.98], [0.35, 6.41, 12.18], [3.46, 4.66, 2.53], [3.55, 1.79, 5.33], [6.84, 10.22, 10.13], [0.4, 1.55, 3.38], [12.44, 3.14, 12.33], [11.65, 1.43, 1.32], [2.76, 9.53, 0.81], [0.12, 10.9, 10.84], [3.11, 9.14, 9.06], [12.05, 4.4, 5.12], [0.88, 10.57, 1.86], [12.03, 8.67, 11.76], [3.2, 4.74, 0.21], [6.54, 1.38, 10.92], [5.39, 8.32, 10.01], [11.5, 5.64, 6.97], [3.45, 0.84, 3.02], [5.84, 12.3, 9.27], [6.85, 0.1, 7.19]]}}, "density": {"method": "It's an input.", "g_per_cm3": 2.27}, "pressure": {"method": "The static pressure at that density, in r²SCAN+rVV10 by our DFT code.", "known_error": "It was within 1.5 GPa of VASP's in 19 films. It depends on the quench, and isn't a prediction of a deposited film's stress.", "gpa": -3.9}, "thermal_conductivity": {"method": "Calculated by the harmonic theory of Allen and Feldman, in r²SCAN+rVV10 without spin, by our plane-wave PAW DFT code. That relaxed the cell's atoms again at its volume, to 0.003 eV/Å, and found its force constants by perturbation theory, at 500 eV and the k-point (¼, ¼, ¼). They were interpolated to 4×4×4 wavevectors. The long-ranged forces of the Born charges are left out in this cell, where the filled and empty levels at that k-point, which may be a defect's, lie within 0.5 eV, and the levels there are smeared by 0.05 eV. A mode's diffusivity sums its couplings to the others by the heat flux, and we gave that sum's delta function a Gaussian's standard deviation of 1.1 meV, which is four spacings of the lower half of the modes. The modes have Bose–Einstein statistics, and the structure is frozen at every temperature. Anharmonicity, the long free paths of sound waves, any electrons' heat and a film's interfaces are left out.", "known_error": "It failed its check, and can read far too low. For 17 films of silicon nitride, silicon and carbon at room temperature, it gave a median 0.7 of the measured value, and 0.4 to 1.0 for eight in ten. It told them apart no better than one constant does. Hydrogenated silicon came out at a third of the measured value, and a bulk diamond-like carbon at under a tenth. Three carbon films read 0.8 to 1.5 at room temperature, and 0.4 to 0.9 at 100 K.", "cautions": ["Some of these results are doubtful; see the notes after them."], "at_300_k_w_per_m_k": 0.722, "along_x_y_and_z_at_300_k_w_per_m_k": [0.702, 0.742, 0.723], "by_temperature_w_per_m_k": {"100 K": 0.429, "150 K": 0.569, "200 K": 0.647, "250 K": 0.694, "300 K": 0.722, "400 K": 0.754, "500 K": 0.769, "600 K": 0.778}, "notes_on_the_results": {"cautions": ["In this cell, halving or doubling the Gaussian changes the value at 100 K by 16%."]}}, "run_times": ["r²SCAN+rVV10 relaxation, perturbation theory and Allen–Feldman sums in our DFT code (102 atoms): 1,379 s on 16 vCPUs (AMD EPYC)."]}